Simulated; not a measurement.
{"formula": "Ti4RuIr3", "space_group": "Fmmm", "property": "relaxed structure and formation energy", "method": {"name": "r²SCAN", "program": "dft", "known_error": "On alloys and other crystals with few anions or none in our tests, it missed measured formation enthalpies by 0.05 eV per atom and volumes by 1.5% on average. Its competing phases and elements may have used any of our builds. Put on one zero, their energies agreed within 0.13 meV per atom in nine of ten, but about one magnetic run in fifty ended in another state."}, "notes": ["A learned potential took the relaxation's first steps, and DFT finished it. No distortion of lower symmetry was looked for, except any that an order of spins or orbitals brings, so the crystal may be unstable against one.", "The values with spin–orbit coupling rest on a further run, with no atom moved. All the others leave it out.", "The hull is built from a list of measured and predicted phases of these elements, in the same method. Most of those were relaxed by a learned potential and then loosely by DFT, which in a few left the potential's cell as it was.", "In our tests the cohesive energies of 22 transition metals missed by 0.4 eV per atom on average, and a compound carries its elements' errors in proportion.", "The states at the Fermi level are averaged over about 0.1 eV.", "A label such as Ir1 counts that element's sites, in the structure's order.", "The formation energy is relative to ω-Ti (lower in r²SCAN than its usual form), hcp Ru and fcc Ir.", "Our list of phases has no other structure of this formula, so none was compared."], "structure": {"cell": {"a": 5.95, "b": 6.672, "c": 11.907}, "sites": [["Ti", "16j", 0.25, 0.25, 0.1241], ["Ru", "4a", 0, 0, 0], ["Ir", "4b", 0, 0, 0.5], ["Ir", "8i", 0, 0, 0.2506]], "relaxed_in": "r²SCAN", "before_relaxation": {"source": "a calculated one from the Alexandria database", "space_group": "Fmmm", "cell": {"a": 5.96, "b": 6.753, "c": 11.923}, "sites": [["Ti", "16j", 0.25, 0.25, 0.1239], ["Ru", "4a", 0, 0, 0], ["Ir", "4b", 0, 0, 0.5], ["Ir", "8i", 0, 0, 0.2507]]}}, "values": {"formation_energy_eV_per_atom": -0.883, "energy_above_hull_meV_per_atom": 46, "cohesive_energy_eV_per_atom": 6.68, "band_gap_eV": 0.0, "states_at_fermi_level_per_eV_per_atom": 0.85, "unenhanced_sommerfeld_coefficient_mJ_per_K2_per_mol_of_atoms": 2.01, "density_g_per_cm3": 12.21, "volume_Å3_per_atom": 14.77, "magnetic_order": "none", "formation_energy_with_spin_orbit_eV_per_atom": -0.879, "band_gap_with_spin_orbit_eV": 0.0, "states_at_fermi_level_with_spin_orbit_per_eV_per_atom": 0.85, "dimensions_of_bonding": 3, "is_polar": false, "nearest_neighbours_Å": {"Ti–Ir": 2.68, "Ti–Ru": 2.68}, "neighbours": {"Ti": "2 Ru at 2.68 Å, 6 Ir (2 at 2.68, 2 at 2.69 and 2 at 2.70 Å) and 6 Ti at 2.95 to 3.34 Å", "Ru": "8 Ti at 2.68 Å and 4 Ir at 2.98 Å", "Ir1": "8 Ti at 2.68 Å, 2 Ir at 2.97 Å and 2 Ru at 2.98 Å", "Ir2": "8 Ti (4 at 2.69 and 4 at 2.70 Å), 3 Ir (1 at 2.97 and 2 at 2.98 Å) and 1 Ru at 2.98 Å"}, "lowest_mixture_of_other_formulas": [{"formula": "TiIr", "space_group": "Cmmm", "share_of_atoms": 0.7, "formation_energy_eV_per_atom": -0.957, "structure_is_from": "OQMD"}, {"formula": "Ti6Ru5Ir", "space_group": "Immm", "share_of_atoms": 0.3, "formation_energy_eV_per_atom": -0.865, "structure_is_from": "Alexandria"}], "energy_above_that_mixture_meV_per_atom": 46}, "notes_on_the_results": {"notes": ["No lower state came from starting with parallel or opposed spins."]}, "run_times": {"relaxation_and_ground_state": ["The learned potential PET-MAD, first guess at the structure, which DFT may not use (8 atoms): 11 s on 4 vCPUs (AMD EPYC).", "r²SCAN single point, 19 runs (8 atoms): from 8 s (252 k-points, light settings) to 35 s (252 k-points, spin-polarised, light settings) on 4 vCPUs (AMD EPYC), summing to 6.2 min.", "r²SCAN single point, 2 runs (16 atoms, 144 k-points, spin-polarised, light settings): 13 to 16 s each on 16 vCPUs (AMD EPYC).", "r²SCAN relaxation, 2 runs (8 atoms): 11 s (400 k-points, 5 steps) and 12 s (720 k-points, 4 steps) on 16 vCPUs (AMD EPYC).", "r²SCAN single point with band energies (8 atoms, 400 k-points, bands at 304 k-points): 13 s on 16 vCPUs (AMD EPYC).", "r²SCAN single point with density of states (8 atoms, 189 k-points, 1,512-point k-mesh for the density of states): 9 s on 16 vCPUs (AMD EPYC).", "r²SCAN+SOC single point with density of states (8 atoms, 189 k-points, 1,512-point k-mesh for the density of states): 29 s on 16 vCPUs (AMD EPYC).", "Together these used 53 vCPU-minutes."]}}